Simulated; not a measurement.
{"formula": "Fe7O2F14", "space_group": "P-1", "property": "magnetic ordering temperature, exchange couplings and magnons", "method": {"name": "r²SCAN+U (U = 2.5 eV on Fe) fit to collinear orders' energies, with a classical Monte Carlo", "program": "The DFT code and UppASD 6.0.2", "known_error": "On oxides and fluorides with a U it was mostly too low, and came within a quarter of the measured ordering temperature for 7 of 9 in our first test but only 1 of 11 in a second, where it gave 0.1 to 2 times the measured one, and it was far too high for a ferromagnetic iodide."}, "notes": ["These values belong to the calculated collinear order, which may well not be the real one, and another order would have others.", "The couplings are from the energies of collinear orders, with the relaxed crystal held. 23 runs were made, in cells of up to 46 atoms. The k-meshes have 32 to 60 points.", "The model leaves out anisotropy, which can hold a collinear order against a small gain.", "The Curie–Weiss temperature is much rougher than an ordering temperature, and can have the wrong sign where couplings compete.", "A coupling's neighbours are the number of such pairs that an atom of its first site has, on average.", "With a U the couplings and magnons may still be too strong. Classical spins order too low, which can hide that in the temperature.", "An element's sites are numbered as they come in the structure.", "The remaining notes are on the crystal's structure and ground state.", "In our tests on five chlorides and bromides, the gap in r²SCAN with a U was up to 1.5 eV too narrow. We have tested no fluoride, whose gap may be several eV too narrow.", "r²SCAN+U can choose the wrong magnetic order, or give one to a crystal that really has none."], "caution": "Some of these results are doubtful; see the notes after them.", "values": {"curie_temperature_K": null, "mean_field_temperature_K": null, "curie_weiss_temperature_K": -385, "model_keeps_the_order": false, "magnon_bandwidth_meV": null, "mean_spins_with_what_they_induce_μB": {"Fe1": 4.0, "Fe2": 5.0, "Fe3": 5.0, "Fe4": 5.0, "Fe5": 4.0}, "chief_couplings": [{"pair": "Fe1–Fe2", "distance_Å": 2.98, "neighbours": 2, "spins": "parallel", "J_meV": -15.9}, {"pair": "Fe2–Fe4", "distance_Å": 3.01, "neighbours": 2, "spins": "opposed", "J_meV": -38.4}, {"pair": "Fe1–Fe4", "distance_Å": 3.09, "neighbours": 2, "spins": "opposed", "J_meV": -31.0}, {"pair": "Fe3–Fe5", "distance_Å": 3.17, "neighbours": 2, "spins": "parallel", "J_meV": -5.2}, {"pair": "Fe4–Fe5", "distance_Å": 3.62, "neighbours": 1, "spins": "opposed", "J_meV": -18.3}, {"pair": "Fe4–Fe5", "distance_Å": 3.85, "neighbours": 1, "spins": "opposed", "J_meV": -8.6}, {"pair": "Fe4–Fe5", "distance_Å": 3.85, "neighbours": 1, "spins": "opposed", "J_meV": -2.2}, {"pair": "Fe4–Fe5", "distance_Å": 3.89, "neighbours": 1, "spins": "opposed", "J_meV": -3.9}, {"pair": "Fe3–Fe4", "distance_Å": 3.66, "neighbours": 2, "spins": "opposed", "J_meV": -18.4}, {"pair": "Fe3–Fe4", "distance_Å": 3.66, "neighbours": 2, "spins": "opposed", "J_meV": -10.7}, {"pair": "Fe2–Fe5", "distance_Å": 3.77, "neighbours": 2, "spins": "parallel", "J_meV": -4.8}, {"pair": "Fe2–Fe5", "distance_Å": 3.85, "neighbours": 2, "spins": "parallel", "J_meV": -5.6}, {"pair": "Fe1–Fe5", "distance_Å": 3.79, "neighbours": 2, "spins": "parallel", "J_meV": -3.0}, {"pair": "Fe1–Fe5", "distance_Å": 3.85, "neighbours": 2, "spins": "parallel", "J_meV": -2.4}]}, "structure": {"cell": {"a": 4.717, "b": 5.963, "c": 10.377, "alpha": 93.86, "beta": 90.16, "gamma": 92.14}, "sites": [["Fe", "1a", 0, 0, 0], ["Fe", "1c", 0, 0.5, 0], ["Fe", "1f", 0.5, 0, 0.5], ["Fe", "2i", 0.0127, 0.2329, 0.7431], ["Fe", "2i", 0.4962, 0.7185, 0.7489], ["O", "2i", 0.1659, 0.2496, 0.9098], ["F", "2i", 0.2367, 0.4734, 0.6805], ["F", "2i", 0.2395, 0.0242, 0.1856], ["F", "2i", 0.2374, 0.5149, 0.1688], ["F", "2i", 0.2442, 0.7882, 0.4029], ["F", "2i", 0.2546, 0.7271, 0.9195], ["F", "2i", 0.2557, -0.0016, 0.6595], ["F", "2i", 0.3169, 0.2373, 0.427]], "relaxed_in": "r²SCAN+U (U = 2.5 eV on Fe)", "starting_structure": "a calculated one from the Materials Project"}, "ground_state": {"method": "r²SCAN+U", "program": "dft", "energy_above_hull_meV_per_atom": 76, "magnetic_order": "ferrimagnetic"}, "notes_on_the_results": {"notes": ["They are fitted to E = −Σ J e·e over pairs of unit vectors, so a positive J favours parallel spins. There are 16 couplings, out to 4.7 Å, which take in those of longer bonds. Of the couplings, 2 are too small to tell from none, and taken as none. The fit has no separate term for 3 bonds within that reach, the shortest at 4.72 Å, so their couplings are either missing or taken in by others. The fit misses the energies by 0.20 meV per spin, where those energies span 75 meV per spin.", "All of one atom's couplings add up to: Fe1 +19.6, Fe2 +24.2, Fe3 +47.8, Fe4 +131, Fe5 +12.1 meV. In such a sum each counts as positive where it favours this order. In the model, parallel spins lie 75 meV per spin above this order, with the structure held.", "Cooled in UppASD, the model ends in a spiral or canted state, 1.4 meV per spin below this order. That gain is 5.0% of the cooled state's energy. In that state the Fe1–Fe2 pairs at 2.98 Å that are parallel in this order have a mean cosine of +0.07, and the Fe2–Fe4 pairs at 3.01 Å that are opposed in this order have a mean cosine of −0.72.", "In a classical Monte Carlo (UppASD) the cooled state orders at 114 K, against 287 K in mean field. Since that state isn't the collinear order that was calculated, neither of its temperatures is given as a value. In a ferrimagnet the Curie–Weiss temperature describes only the susceptibility far above the transition, and says little about the transition itself.", "With the same couplings, quantum spins that all had one S would have mean-field and Curie–Weiss temperatures (S + 1)/S times as large as these classical ones. But the model's moments differ in size, and if the real spins do too, no such factor holds."]}, "run_times": {"this_property": ["r²SCAN+U single point, 23 runs (spin-polarised): from 24 s (23 atoms, 60 k-points) to 1.9 min (46 atoms, 40 k-points) on 16 vCPUs (Intel Xeon), summing to 24 min.", "UppASD, classical Heisenberg Monte Carlo temperature scan with the model's ground state (7 spins and 28 couplings per cell, supercells of some thousands of spins): 35 s on 16 vCPUs (AMD EPYC).", "Together these used 6.5 vCPU-hours."]}}